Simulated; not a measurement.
{"formula": "Se", "space_group": "Cc", "property": "effective masses", "method": {"name": "r²SCAN+rVV10 without spin–orbit coupling or phonons, as the bare bands' conductivity masses, averaged over each edge's carriers at 300 K", "program": "The DFT code and BoltzTraP2 26.3.1", "known_error": "In our tests against HSE06 with spin–orbit coupling, r²SCAN's mean masses were 8% off for the electrons of 12 semiconductors and 13% off for the holes of nine, which were mostly too light."}, "notes": ["A carrier's mass is the harmonic mean over directions.", "The distance to the next band is the least at one k-point, among the states within 0.1 eV of the edge.", "Coordinates of k are in the reciprocal axes of the conventional cell."], "caution": "Some of these results are doubtful; see the notes after them.", "values": {"electron_mass_mₑ": 0.66, "electron_masses_by_direction_mₑ": {"at 2° from a": 0.51, "along b": 0.63, "at 2° from the normal to the ab plane": 0.98}, "electron_density_of_states_mass_mₑ": 0.98, "effective_density_of_conduction_states_at_300_K_per_cm3": 2.5e+19, "conduction_bottom_at": "near k = (0, 0.28, 0)", "distance_to_the_next_conduction_band_eV": 0.48, "hole_mass_mₑ": 0.91, "hole_masses_by_direction_mₑ": {"at 20° from the normal to the ab plane": 0.41, "at 2° from [10−1]": 1.9, "along b": 2.7}, "hole_density_of_states_mass_mₑ": 2.1, "effective_density_of_valence_states_at_300_K_per_cm3": 7.9e+19, "valence_top_at": "near k = (1, 0.07, 0)", "distance_to_the_next_valence_band_eV": 0.28}, "measured": ["Measured on Se (trigonal, P3121): hole mass 1.4 m_e (density-of-states)."], "structure": {"cell": {"a": 11.924, "b": 7.028, "c": 8.568, "beta": 125.31}, "sites": [["Se", "4a", 0, 0.0793, 0], ["Se", "4a", 0.1255, 0.4354, 0.6866], ["Se", "4a", 0.142, 0.1721, 0.4908], ["Se", "4a", 0.329, 0.3931, 0.9789], ["Se", "4a", 0.3531, 0.0551, 0.6852]], "relaxed_in": "r²SCAN+rVV10", "starting_structure": "a calculated one from the Alexandria database"}, "ground_state": {"method": "r²SCAN+rVV10", "program": "dft", "energy_above_hull_meV_per_atom": 138, "magnetic_order": "none"}, "notes_on_the_results": {"notes": ["HSE06 puts the valence top near k = (0, 0.15, 0), so the holes' masses may differ from these.", "The remaining notes are on the crystal's structure and ground state.", "Another structure of this formula, a measured one (COD 9008579) in space group P3_221, lies 138 meV per atom below the crystal.", "At its size, the gap in r²SCAN+rVV10 is typically 20 to 40% too narrow, by our tests, and can be under half the real one."]}, "run_times": {"this_property": ["r²SCAN+rVV10 single point with band energies, 6 runs (10 atoms, 84 k-points): from 14 s (bands at 260 k-points) to 29 s (bands at 211 k-points) on 16 vCPUs, summing to 2.1 min.", "r²SCAN+rVV10 single point with band energies (10 atoms, 84 k-points, bands at 2 k-points): 15 s on 4 vCPUs (Intel Xeon).", "BoltzTraP2, band interpolation and Boltzmann transport (10 atoms, 6 bands, 773 irreducible k-points): 26 s on 4 vCPUs (AMD EPYC).", "Together these used 36 vCPU-minutes."]}}